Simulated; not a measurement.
{"series": "Hf(MeCp)2(CH3)* (MeCp is methylcyclopentadienyl, C6H7), on the clean faces of conductors", "what_changes": "the face", "about": "These values are gathered from the members' own records, and the series may have further members that aren't given here. A pair of members is compared in the methods that have both. The methods disagree on it if two put it in opposite orders, each by more than any stated margin, and it's otherwise too close to tell if one is within that margin. Signs are counted likewise. A percentage is null where the mean size is within the margin. Agreement between methods doesn't show that they're right.", "quantities": [{"quantity": "the energy of Hf(solid) + 13 CH4(g) → Hf(MeCp)2(CH3)* + 17.5 H2(g), in eV", "methods_and_checks": ["Plane-wave PAW DFT. rev-vdW-DF2 made the structures and vibrations, from starts that learned potentials proposed, and r²SCAN+rVV10, optB88-vdW and RPBE are single points on those structures. optB88-vdW is close kin to rev-vdW-DF2, so their agreement shows little, and RPBE has no dispersion, so it binds large fragments too weakly. A star marks what is adsorbed. Each fragment is alone in its cell on a clean face, where a film that grows is crowded and rough. Energies are electronic, with no zero-point energy unless they say so. Against 9 binding energies of H, O and small molecules on Ru, Rh and Ir, derived from measurements, the mean absolute error was 0.33 eV (29% of the mean size) in rev-vdW-DF2, 0.49 (43%) in r²SCAN+rVV10, 0.33 (29%) in optB88-vdW and 0.29 (25%) in RPBE. In rev-vdW-DF2, all of them were too strong. RPBE's error is mostly that of NH₃ and two alkanes, which it binds too weakly or not at all. In rev-vdW-DF2, 7 differences between them of over 0.2 eV (0.61 on average) were 25% off, and 100% had the right sign. So rev-vdW-DF2 missed our pass mark (0.2 eV and 25%, with differences under 50% off and 85% right in sign). Trends between faces are barely tested. No measured case had a halogen, a precursor or a large ligand, or was on Mo or a compound. In all 26 whole reactions that were checked against tabulated enthalpies (of metal halides, carbonyls and RuO₄), all four methods put the way from the gaseous precursor to the film too far uphill, by a mean 1.6 to 1.9 eV a molecule (47% to 57% of the mean size). Their spread doesn't show this error, and how it's shared among the steps is unknown."], "members": [{"member": "HfN(100)", "rev-vdW-DF2": 9.99, "r²SCAN+rVV10": 11.01, "optB88-vdW": 9.7, "RPBE": 14.36}, {"member": "HfSi(210)", "rev-vdW-DF2": 9.65, "r²SCAN+rVV10": 10.99, "optB88-vdW": 9.53, "RPBE": 13.87}], "agreement": {"margin": 0.05, "all methods but RPBE": {"on_each_member's_sign": {"agree": 2, "disagree": 0}, "on_each_pair's_order": {"agree": 0, "disagree": 0, "too_close_to_tell": 1}}, "all methods": {"on_each_member's_sign": {"agree": 2, "disagree": 0}, "on_each_pair's_order": {"agree": 0, "disagree": 0, "too_close_to_tell": 1}}, "r²SCAN+rVV10 against rev-vdW-DF2": {"on_each_member's_sign": {"agree": 2, "disagree": 0}, "on_each_pair's_order": {"agree": 0, "disagree": 0, "too_close_to_tell": 1}, "mean_difference": 1.18, "mean_absolute_difference_as_percent_of_the_mean_size": 12.0, "mean_absolute_difference_in_changes_between_members_as_percent_of_their_mean_size": 94.1}, "optB88-vdW against rev-vdW-DF2": {"on_each_member's_sign": {"agree": 2, "disagree": 0}, "on_each_pair's_order": {"agree": 1, "disagree": 0}, "mean_difference": -0.205, "mean_absolute_difference_as_percent_of_the_mean_size": 2.1, "mean_absolute_difference_in_changes_between_members_as_percent_of_their_mean_size": 50.0}, "RPBE against rev-vdW-DF2": {"on_each_member's_sign": {"agree": 2, "disagree": 0}, "on_each_pair's_order": {"agree": 1, "disagree": 0}, "mean_difference": 4.29, "mean_absolute_difference_as_percent_of_the_mean_size": 43.7, "mean_absolute_difference_in_changes_between_members_as_percent_of_their_mean_size": 44.1}}}]}